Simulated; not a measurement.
{"formula": "ThFe4Al8", "space_group": "I4/mmm", "property": "optical response and colour of a metal", "method": {"name": "r²SCAN", "program": "dft", "known_error": "In our tests on 21 metals, its reflectance near 633 nm missed the measured one by 4 percentage points in the median, but by 19 to 28 in copper, TiN and AuAl₂, and in an earlier test by 38 in VN."}, "notes": ["The spectrum is that of independent particles, without local fields or spin–orbit coupling. The free electrons' damping isn't calculated, but taken as 0.1 eV. The transitions between bands are smeared by 0.1 eV, and their lifetimes, which would smooth peaks and dips, are left out.", "A reflectance is a flat surface's at normal incidence, and the colour is that of its mirror reflection in daylight. They and ε are means over polarisations. The film is free-standing and has that mean ε, and the sunlight is AM1.5G. The sphere is far smaller than the wavelength, and a value for a range is a mean over photon energy.", "These are the figures of the magnetic order that is given, and can change much with that order. The plasma energy and colour can be far off if the moments are false.", "The lowest plasmon is taken as the first energy at which ε₁ rises through zero with an ε₂ under 2, or under 5 if that zero is sharp. The strongest peak of energy loss can lie far higher. Over 8 eV ε₁ often grazes zero, so the plasmon can be many eV wide, and another zero could have counted. Its energy hasn't been tested against measurement.", "The remaining notes are on the crystal's structure and ground state.", "r²SCAN can give a metal moments that are too large, or that the real one lacks, and can choose the wrong order."], "structure": {"cell": {"a": 8.841, "c": 5.008}, "sites": [["Th", "2a", 0, 0, 0], ["Fe", "8f", 0.25, 0.25, 0.25], ["Al", "8i", 0.3477, 0, 0], ["Al", "8j", 0.275, 0.5, 0]], "relaxed_in": "r²SCAN", "starting_structure": "a calculated one from the Materials Project"}, "values": {"unscreened_plasma_energy_of_free_electrons_eV": 2.61, "least_unscreened_plasma_energy_over_polarisations_eV": 2.38, "polarisation_of_plasmon_and_onset": "along c", "lowest_plasmon_eV": 16.86, "interband_onset_eV": null, "reflectance_percent": {"450 nm": 53, "550 nm": 54, "633 nm": 55, "650 nm": 55}, "permittivity_at_633_nm": {"ε1": 3.6, "ε2": 25}, "interband_ε2": {"0.5 eV": 47, "0.75 eV": 41, "1 eV": 44, "1.25 eV": 42, "1.5 eV": 32, "2 eV": 25, "3 eV": 18, "5 eV": 11}, "colour_CIELAB": {"L*": 79, "a*": 1, "b*": 1, "C*": 1}, "sunlight_absorbed_by_an_opaque_piece_percent": 42, "daylight_through_a_10_nm_film_percent": 19, "width_of_hyperbolic_range_eV": 0.0, "absorption_of_a_small_sphere_in_water_um2_per_um3": {"400 to 700 nm": 12, "700 to 1350 nm": 3.8}, "mean_interband_ε2_from_800_to_2500_nm": 40}, "ground_state": {"method": "r²SCAN", "program": "dft", "energy_above_hull_meV_per_atom": 0, "magnetic_order": "antiferromagnetic"}, "notes_on_the_results": {"notes": ["The free electrons' plasma energy is 2.61 eV (2.4 across c and 3.0 along c). The plasmon is given for light polarised along c, where the crystal conducts best. That polarisation's ε₁ first rises through zero at 0.69 eV, but with an ε₂ of 31 that is too damped to count as a plasmon. The lowest zero that is sharp, or has little loss, is the plasmon at 16.86 eV.", "For light polarised along c, the ε₂ of the transitions between bands is already over 1 at 0.3 eV, the lowest energy that is looked at, so no onset is given. A clear window, in which it stays under 1 just above the plasmon, is looked for only where the plasmon lies under 5 eV.", "At 633 nm, depending on the polarisation, it reflects 57% across c and 53% along c, a contrast of 4 points.", "The absorption of a small sphere of it in water has no strong, clear peak between 0.5 and 5 eV, but rises to 51 μm² per μm³ by 5 eV. The sphere's plasmon needs ε₁ near −3.5 and a small ε₂.", "From 2.42 eV to 3.39 eV, ε₁ is negative for one polarisation and positive for another, and that is the widest of several such stretches. But to count as hyperbolic it has to be larger in size than ε₂ in both, and no such range is 0.05 eV wide. Within that stretch it comes nearest at 2.88 eV, where ε is −1.6 + 18i across c and 2.3 + 20i along c."]}, "run_times": {"this_property": ["r²SCAN single point with independent-particle optics (13 atoms, 500 k-points, 92 empty bands, spin-polarised): 15 min on 16 vCPUs (AMD EPYC)."]}}